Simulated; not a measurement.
{"formula": "Zn3Cr3O8", "space_group": "R-3m", "property": "optical response and colour of a metal", "method": {"name": "r²SCAN+U (U = 1 eV on Cr)", "program": "dft", "known_error": "In our tests on 21 metals, its reflectance near 633 nm missed the measured one by 4 percentage points in the median, but by 19 to 28 in copper, TiN and AuAl₂, and in an earlier test by 38 in VN."}, "notes": ["The spectrum is that of independent particles, without local fields or spin–orbit coupling. The free electrons' damping isn't calculated, but taken as 0.1 eV. The transitions between bands are smeared by 0.1 eV, and their lifetimes, which would smooth peaks and dips, are left out.", "A reflectance is a flat surface's at normal incidence, and the colour is that of its mirror reflection in daylight. They and ε are means over polarisations. The film is free-standing and has that mean ε, and the sunlight is AM1.5G. The sphere is far smaller than the wavelength, and a value for a range is a mean over photon energy.", "These are the figures of the magnetic order that is given, and can change much with that order. The plasma energy and colour can be far off if the moments are false.", "The remaining notes are on the crystal's structure and ground state.", "r²SCAN+U can choose the wrong magnetic order, or give one to a crystal that really has none."], "caution": "Some of these results are doubtful; see the notes after them.", "values": {"unscreened_plasma_energy_of_free_electrons_eV": null, "polarisation_of_plasmon_and_onset": "none, as they are those of the mean ε", "lowest_plasmon_eV": null, "interband_onset_eV": null, "reflectance_percent": {"450 nm": 15, "550 nm": 13, "633 nm": 12, "650 nm": 12}, "permittivity_at_633_nm": {"ε1": 4.2, "ε2": 0.42}, "interband_ε2": {"0.5 eV": 10, "0.75 eV": 1.5, "1 eV": 1.4, "1.25 eV": 1.3, "1.5 eV": 0.66, "2 eV": 0.4, "3 eV": 0.32, "5 eV": 3.4}, "colour_CIELAB": {"L*": 43, "a*": 1, "b*": -5, "C*": 5}, "sunlight_absorbed_by_an_opaque_piece_percent": 85, "daylight_through_a_10_nm_film_percent": 92, "width_of_hyperbolic_range_eV": 0.05, "absorption_of_a_small_sphere_in_water_um2_per_um3": {"400 to 700 nm": 1.4, "700 to 1350 nm": 3.2}, "mean_interband_ε2_from_800_to_2500_nm": 2.1}, "structure": {"cell": {"a": 5.9, "c": 14.433}, "sites": [["Zn", "3a", 0, 0, 0], ["Zn", "6c", 0, 0, 0.3778], ["Cr", "9d", 0.5, 0, 0.5], ["O", "6c", 0, 0, 0.2399], ["O", "18h", 0.1543, 0.8457, 0.093]], "relaxed_in": "r²SCAN+U (U = 1 eV on Cr)", "starting_structure": "a calculated one from the Alexandria database"}, "ground_state": {"method": "r²SCAN+U", "program": "dft", "energy_above_hull_meV_per_atom": 28, "magnetic_order": "ferromagnetic"}, "notes_on_the_results": {"notes": ["In this method it is a semimetal, whose few free carriers depend on how the Fermi level is smeared. Their plasma energy comes out about 0.9 eV (0.8 across c and 1.1 along c), which is too rough to count as a value, and the plasmon gets none either.", "Up to 8 eV, the mean ε₂ of the transitions between bands has a local peak of 6.3 at 6.2 eV. It is already over 1 at 0.3 eV, the lowest energy that is looked at, so no onset is given. But it falls under 1 higher up. Counting only energies below 5 eV, it stays there longest from 1.42 eV, and that stretch ends at 3.31 eV.", "Between 0.5 and 5 eV, a small sphere of it in water absorbs with its most prominent peak at 0.76 eV, where its cross-section for each volume is 20 μm² per μm³ and ε is −3.3 + 1.6i for the polarisation that absorbs most. The sphere's plasmon needs ε₁ near −3.5 and a small ε₂.", "From 0.79 eV to 0.84 eV the crystal is hyperbolic: ε₁ is negative for one polarisation and positive for another, and in both larger in size than ε₂. The loss matters least at 0.82 eV, where ε is 2.0 + 1.4i across c and −1.7 + 1.3i along c. Its lower end is set by the positive ε₁, and just beyond it ε is 1.3 + 1.4i across c. Its upper end is set by the negative ε₁, and just beyond it ε is −1.2 + 1.2i along c.", "The remaining notes are on the crystal's structure and ground state.", "The crystal comes out as a metal with its U, which suits insulators: a U favours moments, and an order of charges or orbitals that would open a gap can be missed."]}, "run_times": {"this_property": ["r²SCAN+U single point with independent-particle optics (14 atoms, 784 k-points, 132 bands, k·p interpolation between the k-points, spin-polarised): 65 s on 16 vCPUs (AMD EPYC)."]}}